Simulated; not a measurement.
{"material": "amorphous Sc₀.₈Hf₀.₂O₁.₆ on 4H-SiC", "family": "amorphous insulators on GaN and silicon carbide", "design": {"channel": "4H-SiC", "host": "Sc", "guest": "Hf", "share": 0.2, "nitrogen": 0}, "what": "one cell of amorphous Sc₀.₈Hf₀.₂O₁.₆", "formula": "Hf8Sc32O64", "method": "Quenched from the melt with the learned potential PET-MAD, which also gave the vibrations, and relaxed with its cell in r²SCAN (our DFT code). The gap with vibrations is from one snapshot, so its difference from the gap at rest is noisy. A gap is at Γ. It passes over one filled level for every 20 anions, and up to as many empty ones that are spread over fewer than ten atoms. Our DFT code is version 0.2.0, and VASP is version 6.6.1, in our patched build r10. PET-MAD gives forces in two ways, as the gradient of its energy and by a quicker direct prediction, which needn't agree with it. This cell was quenched with the gradient, and the glasses in the method's own check against measurements with the direct forces. The optical permittivity is from r²SCAN in VASP.", "check_against_measurements": {"summary": "Barriers for holes were compared with 18 photoemission values from three groups, mostly of simple oxides on GaN. A change of insulator within one group's values was 0.63 eV off, against 1.03 eV for predicting no change, but among the metal oxides alone it was hardly better than predicting no change. Barriers for electrons failed the same check (1.6 eV off, no better than no change), and oxynitrides, the interface's own dipole and the other properties are unchecked.", "properties": {"barrier for holes": {"bar": "missed, with an error in a change of 0.63 eV, where 0.5 was allowed and predicting no change gives 1.03", "least_change_taken_as_resolved": "0.65 eV"}}, "failed": {"barrier for electrons": "an error in a change of 1.63 eV, against a bar of 0.50 and 1.60 for predicting no change"}}, "known_limit": "Against 12 measured cases on GaN and SiC, ten of this method's conduction edges were within about 0.8 eV, as often high as low. MgO's was about 3 eV too low, and that of an oxide of Al and Ti 1.5 eV too high. So a change in the barrier for electrons between insulators was no better than predicting none.", "caveats": ["By our own rule, a cell is partly crystallised if its cations' strongest Bragg peak is over half a perfect crystal's. Glassy ones have 0.15 to 0.4 of it, and some lie between.", "The hybrid's gaps of these glasses can miss those of real films by about 2 eV either way. Silica's is 9.9 eV against a measured 8.9 (Afanas'ev and Stesmans, 2000), and MgO's barriers on GaN are 2.3 eV for holes and 0.1 for electrons, against a measured 1.2 and 2.8 (Supardan and colleagues, 2019)."], "quench_ps": 14.7, "partly_crystallised": false, "density_g_cm3": 5.039, "optical_permittivity_zz": 4.168, "gap_ev": {"r2scan": 4.274, "hse06": 5.503, "dielectric_dependent_pbe0": 6.163, "dielectric_dependent_pbe0_with_vibrations": 5.831}, "cations": {"Hf": {"anions_around": 6.125, "median_bond_angstrom": 2.094}, "Sc": {"anions_around": 6.062, "median_bond_angstrom": 2.131}}, "largest_force_left_ev_angstrom": 0.038, "structure_from_learned_potential": {"lattice_angstrom": [[10.852, 0.0, 0.0], [0.0, 10.852, 0.0], [0.0, 0.0, 10.852]], "sites_fractional": [["Hf", 0.9995, 0.9259, 0.1694], ["Sc", 0.2141, 0.6703, 0.0374], ["O", 0.227, 0.9975, 0.7073], ["Sc", 0.8851, 0.1295, 0.9093], ["O", 0.3709, 0.5817, 0.0442], ["O", 0.476, 0.4688, 0.8132], ["O", 0.2541, 0.3553, 0.9395], ["Sc", 0.7933, 0.3954, 0.9659], ["O", 0.6532, 0.5961, 0.4774], ["Sc", 0.4903, 0.9242, 0.309], ["Hf", 0.4576, 0.856, 0.8302], ["O", 0.3659, 0.9951, 0.4504], ["Sc", 0.8147, 0.1572, 0.2152], ["Sc", 0.711, 0.8524, 0.0206], ["Hf", 0.0746, 0.0939, 0.6316], ["Sc", 0.3871, 0.5757, 0.6963], ["O", 0.5393, 0.5966, 0.2436], ["O", 0.5845, 0.0856, 0.4011], ["O", 0.36, 0.8139, 0.1957], ["O", 0.8683, 0.8057, 0.1056], ["O", 0.0696, 0.328, 0.2606], ["Sc", 0.8579, 0.3613, 0.6975], ["Sc", 0.1047, 0.6494, 0.7062], ["O", 0.8406, 0.2207, 0.3832], ["Sc", 0.9808, 0.324, 0.4357], ["O", 0.92, 0.0791, 0.08], ["O", 0.6202, 0.4558, 0.021], ["Sc", 0.8511, 0.8823, 0.749], ["Sc", 0.3113, 0.9631, 0.0873], ["O", 0.8267, 0.4289, 0.5278], ["O", 0.8199, 0.3385, 0.1444], ["O", 0.4732, 0.2428, 0.913], ["O", 0.9164, 0.9805, 0.5903], ["O", 0.4531, 0.4743, 0.5496], ["Sc", 0.9542, 0.4772, 0.1959], ["O", 0.1253, 0.5881, 0.8983], ["Sc", 0.5767, 0.3119, 0.7679], ["Sc", 0.444, 0.6081, 0.4074], ["O", 0.6797, 0.9713, 0.6136], ["O", 0.1317, 0.9772, 0.4843], ["O", 0.7216, 0.4535, 0.7835], ["O", 0.2732, 0.7319, 0.7095], ["Sc", 0.1491, 0.9158, 0.8594], ["Sc", 0.485, 0.7173, 0.1082], ["O", 0.7966, 0.7469, 0.8901], ["O", 0.622, 0.8313, 0.1901], ["O", 0.9515, 0.3128, 0.8715], ["Sc", 0.2413, 0.3916, 0.2398], ["O", 0.0437, 0.7095, 0.5342], ["O", 0.7944, 0.5632, 0.2524], ["O", 0.415, 0.3406, 0.1613], ["O", 0.3388, 0.2525, 0.3719], ["O", 0.2943, 0.7154, 0.4521], ["Sc", 0.8659, 0.6119, 0.5248], ["O", 0.7213, 0.2306, 0.8816], ["Sc", 0.9655, 0.8753, 0.4423], ["Sc", 0.3184, 0.1617, 0.8181], ["O", 0.3111, 0.8186, 0.9355], ["O", 0.9965, 0.0301, 0.8063], ["O", 0.7785, 0.7163, 0.668], ["Sc", 0.6961, 0.7081, 0.3115], ["O", 0.603, 0.351, 0.3425], ["O", 0.9985, 0.5181, 0.3927], ["Sc", 0.3008, 0.3406, 0.5477], ["O", 0.2278, 0.4756, 0.6771], ["O", 0.8102, 0.7738, 0.4374], ["O", 0.5718, 0.7386, 0.9407], ["O", 0.8958, 0.9926, 0.3099], ["O", 0.5363, 0.7829, 0.4134], ["Hf", 0.2335, 0.0909, 0.3642], ["Sc", 0.7805, 0.1125, 0.5271], ["Sc", 0.9537, 0.7015, 0.9658], ["Sc", 0.6423, 0.4143, 0.5056], ["O", 0.0139, 0.7886, 0.7929], ["O", 0.9073, 0.5324, 0.0203], ["O", 0.6708, 0.2513, 0.6162], ["O", 0.3918, 0.0667, 0.2222], ["O", 0.4139, 0.2314, 0.6504], ["O", 0.9873, 0.4966, 0.7031], ["O", 0.7505, 0.9878, 0.895], ["O", 0.0592, 0.7925, 0.2972], ["O", 0.5028, 0.9484, 0.0056], ["Sc", 0.5913, 0.1021, 0.954], ["Hf", 0.1391, 0.6415, 0.3713], ["Hf", 0.1182, 0.3982, 0.8239], ["Sc", 0.6299, 0.7907, 0.5731], ["O", 0.636, 0.1493, 0.145], ["O", 0.1641, 0.239, 0.7322], ["O", 0.2734, 0.494, 0.3826], ["O", 0.2382, 0.0577, 0.9476], ["O", 0.139, 0.5665, 0.1847], ["O", 0.1405, 0.2172, 0.4877], ["Sc", 0.6609, 0.4535, 0.2004], ["Hf", 0.5059, 0.2069, 0.2729], ["O", 0.4539, 0.8865, 0.6345], ["O", 0.0975, 0.8259, 0.0312], ["Hf", 0.4274, 0.4136, 0.9898], ["Sc", 0.5069, 0.0595, 0.5943], ["Sc", 0.2821, 0.8651, 0.567], ["Sc", 0.6721, 0.6307, 0.8139], ["O", 0.1608, 0.0201, 0.2101], ["O", 0.5337, 0.6993, 0.7156], ["O", 0.4869, 0.044, 0.7934], ["O", 0.9288, 0.2159, 0.609]]}, "structure_after_r2scan": {"lattice_angstrom": [[10.717, 0.033, 0.138], [0.033, 10.77, -0.154], [0.138, -0.154, 11.112]], "sites_fractional": [["Hf", 0.9942, 0.9282, 0.1809], ["Sc", 0.2183, 0.6787, 0.0483], ["O", 0.2261, 0.9964, 0.7092], ["Sc", 0.8833, 0.1292, 0.9219], ["O", 0.3731, 0.5839, 0.0307], ["O", 0.4818, 0.4681, 0.8142], ["O", 0.2569, 0.3479, 0.9309], ["Sc", 0.7946, 0.3974, 0.9669], ["O", 0.6534, 0.594, 0.4761], ["Sc", 0.5217, 0.9414, 0.3273], ["Hf", 0.4655, 0.8565, 0.8353], ["O", 0.3838, 0.01, 0.463], ["Sc", 0.79, 0.1584, 0.2249], ["Sc", 0.7148, 0.8538, 0.025], ["Hf", 0.0738, 0.0936, 0.6359], ["Sc", 0.3924, 0.5702, 0.6989], ["O", 0.5338, 0.5952, 0.2465], ["O", 0.6265, 0.0948, 0.3442], ["O", 0.3291, 0.7916, 0.1585], ["O", 0.8667, 0.802, 0.1141], ["O", 0.0689, 0.3247, 0.2656], ["Sc", 0.863, 0.3564, 0.7007], ["Sc", 0.1059, 0.645, 0.7033], ["O", 0.8328, 0.2422, 0.38], ["Sc", 0.9815, 0.3274, 0.4378], ["O", 0.898, 0.0681, 0.0918], ["O", 0.6183, 0.4598, 0.0234], ["Sc", 0.8648, 0.8778, 0.7593], ["Sc", 0.3105, 0.963, 0.0889], ["O", 0.8264, 0.4313, 0.5406], ["O", 0.8186, 0.334, 0.1394], ["O", 0.4761, 0.2449, 0.9062], ["O", 0.9128, 0.9755, 0.6009], ["O", 0.4546, 0.471, 0.5494], ["Sc", 0.9537, 0.4701, 0.1978], ["O", 0.1283, 0.5911, 0.8993], ["Sc", 0.5809, 0.3115, 0.7652], ["Sc", 0.4419, 0.6067, 0.4095], ["O", 0.6628, 0.9781, 0.5646], ["O", 0.1373, 0.9743, 0.4883], ["O", 0.7267, 0.4523, 0.7903], ["O", 0.2734, 0.7177, 0.6811], ["Sc", 0.1502, 0.9217, 0.8634], ["Sc", 0.4863, 0.7103, 0.1103], ["O", 0.8045, 0.7425, 0.8955], ["O", 0.6182, 0.8319, 0.1924], ["O", 0.9515, 0.3104, 0.8748], ["Sc", 0.2396, 0.3907, 0.2484], ["O", 0.0419, 0.7079, 0.535], ["O", 0.7911, 0.5574, 0.2517], ["O", 0.4049, 0.3404, 0.153], ["O", 0.336, 0.2536, 0.3649], ["O", 0.2947, 0.731, 0.4297], ["Sc", 0.8624, 0.6124, 0.522], ["O", 0.725, 0.2281, 0.872], ["Sc", 0.9646, 0.8751, 0.4501], ["Sc", 0.3102, 0.1717, 0.8258], ["O", 0.3072, 0.8179, 0.9122], ["O", 0.9945, 0.0333, 0.8113], ["O", 0.7793, 0.7238, 0.67], ["Sc", 0.6965, 0.7064, 0.3113], ["O", 0.5916, 0.3515, 0.3359], ["O", 0.9917, 0.5197, 0.3918], ["Sc", 0.3003, 0.338, 0.5541], ["O", 0.2317, 0.4683, 0.6839], ["O", 0.8082, 0.772, 0.4368], ["O", 0.5762, 0.7391, 0.9458], ["O", 0.8946, 0.0015, 0.3305], ["O", 0.538, 0.7829, 0.4144], ["Hf", 0.2391, 0.0863, 0.3708], ["Sc", 0.7837, 0.1106, 0.5072], ["Sc", 0.9603, 0.6986, 0.9717], ["Sc", 0.6459, 0.4064, 0.4967], ["O", 0.0224, 0.7881, 0.7984], ["O", 0.915, 0.5282, 0.0256], ["O", 0.6615, 0.2462, 0.6055], ["O", 0.398, 0.0492, 0.2342], ["O", 0.408, 0.2332, 0.659], ["O", 0.991, 0.4908, 0.7082], ["O", 0.7504, 0.9829, 0.8949], ["O", 0.0527, 0.7935, 0.2993], ["O", 0.4984, 0.9526, 0.0069], ["Sc", 0.5914, 0.1047, 0.9483], ["Hf", 0.1375, 0.6452, 0.3698], ["Hf", 0.1158, 0.403, 0.8308], ["Sc", 0.6282, 0.7902, 0.5721], ["O", 0.6242, 0.1747, 0.1205], ["O", 0.1557, 0.2373, 0.7364], ["O", 0.27, 0.497, 0.3909], ["O", 0.2397, 0.0615, 0.9537], ["O", 0.1426, 0.5624, 0.1889], ["O", 0.1465, 0.2163, 0.494], ["Sc", 0.6573, 0.4485, 0.1973], ["Hf", 0.4965, 0.2119, 0.2554], ["O", 0.4562, 0.8821, 0.6424], ["O", 0.0962, 0.8362, 0.0348], ["Hf", 0.4284, 0.4136, 0.9857], ["Sc", 0.5002, 0.062, 0.6123], ["Sc", 0.2884, 0.8639, 0.5672], ["Sc", 0.6771, 0.6324, 0.8141], ["O", 0.1601, 0.022, 0.2186], ["O", 0.5367, 0.6982, 0.7219], ["O", 0.4918, 0.0436, 0.7958], ["O", 0.9267, 0.2126, 0.5964]]}, "run_times": ["r²SCAN and HSE06 on the channel's crystal in our DFT code (8 atoms): 8 s on 16 vCPUs (Intel Xeon).", "melt and quench of the insulator on the channel with PET-MAD, 10 runs (284 atoms): 806 to 1,730 s each on 16 vCPUs (AMD EPYC, Intel Xeon).", "r²SCAN relaxation of the stack in our DFT code, 10 runs (380 atoms): 198 to 506 s each on 16 vCPUs (AMD EPYC, Intel Xeon).", "melt, quench and vibrations of the glass with PET-MAD, on its energy's gradient, 6 runs (104 atoms): 3,239 to 3,490 s each on 4 vCPUs (AMD EPYC).", "r²SCAN relaxation of the glass in our DFT code, 6 runs (104 atoms): 71 to 275 s each on 16 vCPUs (AMD EPYC, Intel Xeon).", "levels of the glass in our DFT code, once with HSE06 and twice with dielectric-dependent PBE0, 6 runs (104 atoms): 280 to 722 s each on 16 vCPUs (AMD EPYC, Intel Xeon)."]}